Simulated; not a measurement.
{"material": "amorphous As₂₅Sb₁₄Se₆₁", "nominal_atomic_percent": {"As": 25.0, "Sb": 14.0, "Se": 61.0}, "how_its_cells_were_made": "A learned potential (a NEP) cooled 6 melts of about 100 atoms (starting temperature 1200 K) at 0.7 K/ps, under 0.3 GPa, and another, PET-MAD, annealed them. VASP, in r²SCAN+rVV10 without spin, then relaxed each glass's atoms and volume at 0 K. The melts were cooled under a load, which was chosen to bring six trial glasses near their measured densities. So fast a quench leaves more disorder than a real glass has, and the composition may really crystallise or unmix.", "cell": "Number 2 of 6. One cell's values scatter about the glass's.", "atoms_in_the_cell": {"As": 26, "Sb": 14, "Se": 62}, "structure": {"method": "A learned potential's quench, last relaxed in r²SCAN+rVV10 by our DFT code.", "cubic_cell_side_angstrom": 14.452, "positions_angstrom": {"As": [[7.59, 9.89, 13.9], [2.53, 11.9, 13.9], [11.39, 8.43, 12.0], [9.6, 5.37, 13.77], [0.89, 9.37, 2.58], [12.23, 3.29, 5.19], [13.76, 14.38, 4.62], [12.33, 10.5, 0.69], [6.4, 4.84, 10.4], [12.73, 11.9, 13.15], [11.04, 5.32, 8.16], [6.15, 6.14, 5.06], [11.86, 4.75, 1.88], [4.31, 10.63, 1.49], [12.51, 11.28, 3.9], [2.79, 10.74, 10.32], [8.49, 3.43, 5.26], [3.54, 8.52, 5.24], [1.41, 7.5, 11.86], [2.93, 0.1, 1.49], [6.11, 9.73, 3.04], [3.07, 3.48, 10.66], [10.99, 8.7, 7.14], [1.43, 2.16, 3.8], [6.93, 0.84, 0.22], [14.39, 7.23, 5.47]], "Sb": [[4.73, 7.47, 8.66], [8.51, 0.52, 7.26], [7.37, 12.32, 9.93], [10.51, 12.32, 6.93], [3.95, 6.01, 14.23], [9.51, 13.3, 1.78], [10.97, 0.6, 11.94], [6.33, 14.0, 3.77], [0.51, 5.56, 8.53], [7.87, 7.62, 11.0], [14.44, 1.43, 10.32], [1.94, 3.19, 0.51], [3.92, 12.78, 7.2], [7.74, 4.31, 2.34]], "Se": [[11.45, 2.66, 2.95], [13.72, 13.55, 9.34], [5.18, 10.0, 13.78], [9.3, 1.18, 0.58], [1.45, 12.2, 11.76], [4.88, 13.08, 9.62], [1.78, 11.71, 8.38], [1.37, 5.68, 0.06], [12.45, 13.5, 2.77], [12.23, 7.38, 8.71], [6.04, 0.58, 6.27], [0.3, 7.09, 3.09], [8.05, 11.5, 7.57], [6.0, 9.24, 10.28], [3.71, 6.18, 5.75], [9.13, 5.65, 4.91], [6.47, 11.43, 4.62], [9.57, 9.56, 10.89], [8.9, 0.0, 4.03], [0.03, 9.45, 0.33], [1.35, 9.04, 6.21], [2.93, 3.77, 2.86], [4.07, 13.79, 13.93], [13.1, 10.05, 11.65], [11.51, 14.41, 9.43], [13.66, 12.3, 5.8], [1.45, 8.7, 9.77], [7.61, 4.05, 14.13], [4.23, 3.4, 13.79], [3.74, 13.19, 3.3], [2.15, 0.27, 7.03], [9.04, 3.06, 7.6], [3.04, 8.58, 1.75], [6.99, 12.98, 1.03], [12.96, 3.87, 8.34], [10.28, 5.29, 10.51], [0.1, 5.62, 11.09], [8.16, 9.94, 1.79], [7.44, 7.5, 13.63], [2.39, 1.2, 11.25], [11.62, 3.95, 14.1], [6.86, 5.94, 8.26], [5.79, 1.72, 2.17], [13.42, 0.86, 12.67], [10.84, 8.85, 14.35], [10.21, 10.99, 4.68], [6.04, 3.77, 5.38], [9.69, 6.06, 1.72], [10.47, 12.61, 12.87], [1.01, 13.13, 0.9], [5.97, 6.2, 2.61], [5.32, 2.74, 9.99], [2.3, 3.68, 8.38], [8.58, 3.74, 10.85], [3.12, 1.78, 5.47], [12.34, 8.46, 5.1], [8.12, 0.38, 9.81], [12.2, 1.05, 6.05], [5.06, 9.36, 6.94], [0.08, 3.87, 4.89], [3.71, 6.8, 11.77], [11.95, 10.58, 8.23]]}}, "density": {"method": "The volume that VASP's r²SCAN+rVV10 gave after the learned potential's quench.", "known_error": "It was about 4% under the measured density in 32 chalcogenide glasses and films.", "g_per_cm3": 4.7}, "thermal_conductivity": {"method": "Calculated by the harmonic theory of Allen and Feldman, in r²SCAN+rVV10 without spin, by our plane-wave PAW DFT code. That relaxed the cell's atoms again at its volume, to 0.003 eV/Å, and found its force constants by perturbation theory, at 300 eV and Γ. They were interpolated to 4×4×4 wavevectors. The long-ranged forces of the Born charges are left out in this cell, where the filled and empty levels at that k-point, which may be a defect's, lie within 0.5 eV, and the levels there are smeared by 0.05 eV. A mode's diffusivity sums its couplings to the others by the heat flux, and we gave that sum's delta function a Gaussian's standard deviation of 0.35 meV, which is four spacings of the lower half of the modes. The modes have Bose–Einstein statistics, and the structure is frozen at every temperature. Anharmonicity, the long free paths of sound waves, any electrons' heat and a film's interfaces are left out.", "known_error": "It usually reads low, and it failed its check on changes. For about 35 chalcogenide glasses and films at room temperature, it gave a median of about 0.75 of the measured value, and 0.6 to 1.15 for eight in ten. Most bulk selenides read about 0.7, as did Ge₂Sb₂Te₅, the best-measured film, while one laboratory's films and two Te-rich glasses mostly read high. It followed the changes among bulk Ge–Ga–Se glasses, but among like tellurides it did worse than assuming none. Other temperatures are unchecked, and many such glasses soften or crystallise below 600 K.", "cautions": ["Some of these results are doubtful; see the notes after them."], "at_300_k_w_per_m_k": 0.152, "along_x_y_and_z_at_300_k_w_per_m_k": [0.156, 0.148, 0.154], "by_temperature_w_per_m_k": {"100 K": 0.139, "150 K": 0.147, "200 K": 0.15, "250 K": 0.152, "300 K": 0.152, "400 K": 0.153, "500 K": 0.154, "600 K": 0.154}, "notes_on_the_results": {"cautions": ["In this cell, some interpolated modes away from Γ are imaginary, and are left out."]}}, "run_times": ["r²SCAN+rVV10 relaxation, perturbation theory and Allen–Feldman sums in our DFT code (102 atoms): 1,091 s on 16 vCPUs (AMD EPYC)."]}